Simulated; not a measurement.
{"formula": "Ti3Pt2Ga2", "space_group": "C2/m", "property": "Bader charges", "method": {"name": "r²SCAN, with Bader's analysis of the density", "program": "our DFT code", "known_error": "In our tests on over 100 crystals, our DFT code's and VASP's mean charges of an element differed by 0.01 e in the median, and by about 0.3 e at most, in perchlorates, where our DFT code's match a calculation with all the electrons."}, "notes": ["Sites are numbered by element in the order of the structure's list, and are given only where an element's atoms differ by 0.05 e or more.", "A Bader charge is not an oxidation state: in a salt it's usually smaller, and in an alloy it also counts how the atoms share the space.", "Our own script averages the atoms' charges, and gives any maximum of the density on a bond between two like atoms of a non-metal or metalloid to those atoms.", "Electrons between the atoms, as in an electride, count as an atom's unless the density has a maximum there.", "The values leave out spin–orbit coupling.", "The remaining notes are on the crystal's structure and ground state.", "r²SCAN can give a metal moments that are too large, or that the real one lacks, and can choose the wrong order."], "caution": "The crystal's structure or ground state is in some doubt; see the notes after the results.", "values": {"mean_charges_e": {"Ti": 1.33, "Pt": -1.64, "Ga": -0.35}, "charges_of_unlike_sites_e": {"Ti1": 1.26, "Ti2": 1.19, "Ti3": 1.45, "Ti4": 1.31, "Pt1": -1.59, "Pt2": -1.7}, "mean_basin_volumes_Å3": {"Ti": 10.8, "Pt": 22.9, "Ga": 16.0}}, "structure": {"cell": {"a": 18.534, "b": 2.883, "c": 8.465, "beta": 103.5}, "sites": [["Ti", "2a", 0, 0, 0], ["Ti", "2c", 0, 0, 0.5], ["Ti", "4i", 0.2003, 0, 0.3433], ["Ti", "4i", 0.2022, 0, 0.8616], ["Pt", "4i", 0.3435, 0, 0.4219], ["Pt", "4i", 0.3569, 0, 0.9258], ["Ga", "4i", 0.4311, 0, 0.2221], ["Ga", "4i", 0.4327, 0, 0.7086]], "relaxed_in": "r²SCAN", "starting_structure": "a calculated one from the Alexandria database"}, "ground_state": {"method": "r²SCAN", "program": "our DFT code", "energy_above_hull_meV_per_atom": 90, "magnetic_order": "antiferromagnetic", "kind_of_order_is_decided_in_this_method": false}, "notes_on_the_results": {"notes": ["The remaining notes are on the crystal's structure and ground state.", "The crystal's relaxation began in space group Immm with 7 atoms in the primitive cell, and didn't keep that symmetry.", "The magnetic order is undecided, since the lowest states are too close to rank with confidence.", "Against the structure on which the magnetic orders were first compared, the lowest one's relaxation shifts atoms by up to 0.16 Å."]}, "run_times": {"this_property": ["Our DFT code, r²SCAN single point with Bader charges (28 atoms, 240 k-points, spin-polarised): 8.4 min on 16 vCPUs (Intel Xeon)."]}}